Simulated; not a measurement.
{"formula": "SrNpTiO6", "space_group": "P-31c", "property": "effective masses", "method": {"name": "r²SCAN without spin–orbit coupling or phonons, as the bare bands' conductivity masses, averaged over each edge's carriers at 300 K", "program": "The DFT code and BoltzTraP2 26.3.1"}, "notes": ["A carrier's mass is the harmonic mean over directions.", "The distance to the next band is the least at one k-point, among the states within 0.1 eV of the edge.", "A density-of-states mass is that of one band with both spins which would hold as many carriers.", "The moments are held in their order, which a real crystal may have lost at 300 K. Another order, even of nearly the same energy, can halve or double a heavy mass.", "Values are capped at 50 mₑ. A heavier mass is only rough, and the interpolation's noise can make it far too light.", "In reality an actinide's 5f bands are much changed by spin–orbit coupling and by correlation, which are left out, so the figures for any edge that is made of them are only a rough guide.", "The remaining notes are on the crystal's structure and ground state.", "A partly filled 5f shell has several states in r²SCAN, and a calculation can end in one that is up to 0.1 eV per atom above the lowest, with another gap and another ranking of the magnetic orders.", "The ground state's moments on neptunium are the spins alone, without the orbital moments that spin–orbit coupling brings. The real moments on neptunium, and their order, may be quite different, or they may vanish.", "r²SCAN puts the filled 5f levels of neptunium too high and the empty ones too low, so the real gap may be much wider than r²SCAN's, as it was by 1.5 to 2 eV in our tests of three dioxides.", "With spin–orbit coupling a gap in r²SCAN is usually too narrow, so it needn't be nearer the real one than the gap without.", "r²SCAN can choose the wrong magnetic order, or give one to a crystal that really has none."], "caution": "Some of these results are doubtful; see the notes after them.", "values": {"electron_mass_mₑ": 15, "electron_masses_by_direction_mₑ": {"in the ab plane": 10, "along c": "over 50"}, "electron_density_of_states_mass_mₑ": 16, "effective_density_of_conduction_states_at_300_K_per_cm3": 1.7e+21, "conduction_bottom_at": "M", "distance_to_the_next_conduction_band_of_its_spin_eV": 0.0, "distance_to_the_conduction_bottom_of_the_other_spin_eV": 0.12, "hole_mass_mₑ": "over 50", "hole_masses_by_direction_mₑ": {"in the ab plane": "over 50", "along c": "over 50"}, "hole_density_of_states_mass_mₑ": 29, "effective_density_of_valence_states_at_300_K_per_cm3": 4e+21, "valence_top_at": "Γ", "distance_to_the_next_valence_band_of_its_spin_eV": 0.0, "distance_to_the_valence_top_of_the_other_spin_eV": 0.74}, "structure": {"cell": {"a": 5.408, "c": 10.494}, "sites": [["Sr", "2b", 0, 0, 0], ["Np", "2c", "1/3", "2/3", 0.25], ["Ti", "2d", "2/3", "1/3", 0.25], ["O", "12i", 0.0122, 0.3799, 0.6477]], "relaxed_in": "r²SCAN", "starting_structure": "a calculated one from the Alexandria database"}, "ground_state": {"method": "r²SCAN", "program": "dft", "energy_above_hull_meV_per_atom": 37, "magnetic_order": "ferromagnetic", "kind_of_order_is_decided_in_this_method": false}, "notes_on_the_results": {"notes": ["Electrons, whose edge lies at M: 10.2 mₑ in the ab plane and 94 along c, with a harmonic mean of 14.6. Their density-of-states mass, that of one band with both spins which would hold as many carriers as all their valleys do, is 16.4 mₑ. At the edge's own wavevector, the next band of its spin lies 0.03 eV higher. Among the states within 0.1 eV of the edge, that vertical distance falls to zero. The other spin's edge lies about 0.12 eV higher.", "The valence band comes within 0.02 eV of its top at M too.", "Holes, whose edge lies at Γ: 150 mₑ in the ab plane and 54 along c, with a harmonic mean of 94. Their band comes within 0.02 eV of that edge at M, where the gap counts as direct. Their density-of-states mass, that of one band with both spins which would hold as many carriers as all their valleys do, is 29.3 mₑ. At the edge's own wavevector, the next band of its spin lies 0.09 eV lower. Among the states within 0.1 eV of the edge, that vertical distance falls to zero. The other spin's edge lies about 0.74 eV lower.", "HSE06 puts a band edge in another valley, so the masses may differ from these.", "The gap of these bands, 1.93 eV, is well under HSE06's, 3.62, so their edges may be other states than the real ones, or have other shapes.", "The remaining notes are on the crystal's structure and ground state.", "The magnetic order is undecided, since the lowest states are too close to rank with confidence."], "on_the_method": {"known_error": "We have no test on magnets or on bands as narrow as its electrons' and holes', whose masses depend strongly on the functional, and whose real carriers often hop as small polarons."}}, "run_times": {"this_property": ["r²SCAN single point with band energies, 4 runs (18 atoms, 196 k-points, spin-polarised): from 34 s (bands at 35 k-points) to 84 s (bands at 320 k-points) on 16 vCPUs (Intel Xeon), summing to 4.0 min.", "BoltzTraP2, band interpolation and Boltzmann transport (18 atoms, 16 bands, 151 irreducible k-points): 6 s on 4 vCPUs (Intel Xeon).", "Together these used 64 vCPU-minutes."]}}